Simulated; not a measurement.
{"subject": "Diffusion of one Ga adatom on Ni(111)", "series": ["Adatoms on Ni(111), in which the adatom changes", "Ga adatoms on metals' close-packed faces, in which the substrate's metal changes"], "substrate": "The cell has Ni₆₄ and one adatom, in 10.05 × 10.05 Å at 60°, and is 22.0 Å high. It was cut from the fcc crystal (a = 3.554 Å in RPBE), with close-packed rows along x, and its lowest 32 atoms are held. In RPBE the slab's moments of over 0.3 μB are all parallel. The clean slab was relaxed in each semilocal method, also from one random shake, which found nothing lower by over 0.02 eV. No other reconstruction was tried, whatever the real face does.", "method": {"RPBE": "Plane-wave PAW in the DFT code, with a cutoff of 420 eV (the middle of a smooth one), 3 × 3 k-points centred on Γ, Gaussian smearing of 0.15 eV extrapolated to zero, and a dipole correction. Spin is collinear, with a free moment. Each site and saddle is converged to 0.03 eV/Å on DFT's own forces, and each saddle's DFT curvature along its path is negative or nearly zero, unless a doubt says otherwise. Forces had an SCF tolerance of 1e-6 eV an atom, which is looser than the default. Each energy had the default, and the program's search for lower electronic states. In a magnetic slab that search keeps the order of the slab's moments.", "r²SCAN+rVV10": "Converged in the same way at its own lattice constant (-2.5%), with a cutoff of 510 eV. Its points began at RPBE's, and it had no search of its own for other sites or paths.", "search": "The learned potential PET-OMat-S v1.0.0, corrected to this case's 9 RPBE points, proposed the structures. From 6 unlike places it found 2 sites and traced 1 path between sites, and 4 exchanges with one surface atom, of which DFT followed the lowest if it came within about 0.6 eV of the hops. Every energy here is DFT's, but which sites a saddle joins, and the stability of each point in other directions, rest on that corrected potential. An exchange that DFT didn't follow can still end far below the adatom's lowest site.", "left_out": "The energies have no zero-point or thermal part, and no spin–orbit coupling. The cell is neutral, and the surface has no defects but those named."}, "known_errors": ["Against 87 measured barriers on flat faces, mostly of metals, r²SCAN+rVV10's median error is 26% (0.08 eV), more often too high than too low, which misses our mark of 20%. Between cases that share an adatom or a substrate and differ by over 0.1 eV, it has the right order in 169 of 186 pairs, with a mean error of 47% of the mean difference. The measurements have errors too, and those of different laboratories sometimes differ severalfold. On the 67 that all three have, the median errors are 25% in r²SCAN+rVV10, 26% in PBEsol and 19% in RPBE.", "Against 26 measured adsorption energies of metal atoms, nearly all on metals, r²SCAN+rVV10's median error is 26% (0.53 eV; always guessing the measured median gives 15%), and it binds too strongly in 21. That misses our mark of 10%.", "A harder search from other starts, begun on another potential, was made for 24 random cases of this sort. It changed none of 31 barriers by over 0.03 eV, and 2 more had a value in only one of the searches. Rearranged structures are only met by chance, and it met one over 0.1 eV below the usual search's lowest in 1 of those cases. In one its lowest site was 1.6 eV (20%) higher.", "In 15 random cases on flat metals, two more layers with a finer k-mesh and more vacuum changed barriers by a mean of 0.01 eV (2% of their mean size) and at most 0.03 eV, and adsorption energies by a mean of 0.04 eV (1% or less of their mean size) and at most 0.14 eV. In 1 case the larger cell gave no barrier. In one more the two cells' lowest sites were unlike structures, 2.8 eV apart.", "In 11 random cases on flat metals, a wider cell changed barriers by a mean of 0.01 eV (3% of their mean size) and at most 0.07 eV, and adsorption energies by a mean of 0.04 eV (1% of their mean size) and at most 0.11 eV. In one more the two cells' lowest sites were unlike structures, 1.1 eV apart."], "meanings": "An adsorption energy is from the clean slab and the free atom, and is negative where the atom binds. A barrier for hopping is the highest saddle on the lowest route that was found from the adatom's lowest site to a copy of it, less that site's energy. A structure counts as rearranged, and not as a site, if an atom of the slab has left its place, or if the adatom lies over 2 Å below where it would touch the slab from above (by covalent radii).", "energies_eV": {"barrier for hopping, in the easiest direction": {"RPBE": 0.056, "r²SCAN+rVV10": 0.077}, "adsorption energy": {"RPBE": -2.963, "r²SCAN+rVV10": -3.69}}, "rates_per_second": {"about": "At 25, 100, 250 and 400 °C, for crossing one copy of that saddle from the site that its barrier counts from, by transition-state theory with no tunnelling or recrossing. Every method takes RPBE's prefactors, which treat the adatom alone, on a held slab, as a quantum harmonic oscillator. The prefactors haven't been checked against measurements, and an error of 0.1 eV in a barrier changes a rate 49-fold at 25 °C and 5.6-fold at 400 °C.", "hopping, in the easiest direction": {"prefactor": "1.5e12, 1.5e12, 1.5e12, 1.5e12 (from vibrations of 1.9, 2.0 and 4.3 THz at the site, and 2.6 and 4.4 THz across the saddle)", "RPBE": "1.7e11, 2.6e11, 4.2e11, 5.6e11", "r²SCAN+rVV10": "7.3e10, 1.3e11, 2.7e11, 3.9e11"}}, "routes_in_RPBE": {"barrier for hopping, in the easiest direction": "Routes of this height span the whole plane. On the corrected potential one of them has 2 moves, of 1.5 and 1.5 Å, and advances by (2.5, 0.0) Å."}, "sites_and_saddles_in_RPBE": {"lowest site": {"place": "an hcp hollow (above an atom of the second layer)", "nearest_neighbours_A": "3 Ni at 2.44", "height_over_the_clean_slab's_outermost_atom_A": 1.95, "most_displaced_atom_of_the_slab": "Ni, by 0.03 Å", "adatom's_Bader_charge_e": 0.33, "adatom's_Hirshfeld_moment_muB_along_the_top_layer's": -0.12, "change_in_the_work_function_eV": -0.3, "atoms_around_the_adatom_A": "Ga 0.00 0.00 0.00; Ni 0.00 -1.48 -1.93; Ni 1.28 0.74 -1.94; Ni -1.29 0.74 -1.93; Ni 2.51 -1.45 -1.94; Ni -2.52 -1.45 -1.94; Ni 0.00 2.91 -1.94; Ni 0.00 0.00 -3.98"}, "saddle of the hop": {"energy_over_the_lowest_site_eV": 0.056, "place": "a bridge", "nearest_neighbours_A": "2 Ni at 2.38", "height_over_the_clean_slab's_outermost_atom_A": 1.98, "most_displaced_atom_of_the_slab": "Ni, by 0.05 Å", "adatom's_Bader_charge_e": 0.33, "adatom's_Hirshfeld_moment_muB_along_the_top_layer's": -0.12, "change_in_the_work_function_eV": -0.3, "adatom's_rough_share_of_the_motion_along_the_path": 0.98, "atoms_around_the_adatom_A": "Ga 0.00 0.00 0.00; Ni -0.65 -1.12 -2.00; Ni 0.65 1.13 -2.00; Ni 1.86 -1.07 -1.94; Ni -1.88 1.09 -1.94; Ni 3.14 1.10 -1.98; Ni 0.62 -3.27 -1.98; Ni -3.16 -1.09 -1.98; Ni -0.64 3.28 -1.98; Ni -0.64 0.37 -4.02"}, "other site 1": {"energy_over_the_lowest_site_eV": 0.005, "place": "an fcc hollow (above no atom of the second layer)", "nearest_neighbours_A": "3 Ni at 2.44", "height_over_the_clean_slab's_outermost_atom_A": 1.97, "most_displaced_atom_of_the_slab": "Ni, by 0.02 Å", "adatom's_Bader_charge_e": 0.32, "adatom's_Hirshfeld_moment_muB_along_the_top_layer's": -0.12, "change_in_the_work_function_eV": -0.29, "atoms_around_the_adatom_A": "Ga 0.00 0.00 0.00; Ni -1.27 -0.73 -1.96; Ni 0.00 1.47 -1.96; Ni 1.27 -0.73 -1.96; Ni 0.00 -2.91 -1.96; Ni -2.52 1.46 -1.96; Ni 2.52 1.46 -1.96"}}, "clean_surface": {"work_function_eV": {"RPBE": 4.86, "r²SCAN+rVV10": 4.98}, "top_layer's_d_band_centre_from_the_Fermi_level_eV": {"RPBE": {"Ni": -1.41}}, "largest_Hirshfeld_moment_of_an_atom_muB": {"RPBE": 0.71, "r²SCAN+rVV10": 0.84}}, "free_atom": {"moment_muB": {"RPBE": 1.0, "r²SCAN+rVV10": 1.0}}, "run_times": ["r²SCAN+rVV10 relaxation of a bulk metal in the DFT code (1 atoms): 9 s on 8 vCPUs (AMD EPYC).", "r²SCAN+rVV10 relaxation of a clean slab (64 atoms): 390 s on 16 vCPUs (AMD EPYC).", "RPBE relaxation of a bulk metal in the DFT code (1 atoms): 8 s on 8 vCPUs (AMD EPYC).", "RPBE relaxation of a clean slab, 2 runs (64 atoms): 31 to 157 s each on 16 vCPUs (AMD EPYC).", "search for sites and paths on the learned potential PET-OMat-S v1.0.0 (65 atoms): 102 s on 8 vCPUs (Intel Xeon).", "RPBE single points that steer the search in the DFT code, 3 runs (65 atoms): 11 to 15 s each on one H100.", "search for sites and paths on the learned potential PET-OMat-S v1.0.0, corrected to the DFT points so far, 2 runs (65 atoms): 85 to 138 s each on 8 vCPUs (AMD EPYC).", "RPBE points that settle a minimum, and its search for lower states, in the DFT code, 2 runs (65 atoms): 25 s each on one H100.", "RPBE points that settle a saddle, and its search for lower states, in the DFT code (65 atoms): 28 s on one H100.", "RPBE single point of a clean slab, with the search for lower states, in the DFT code (64 atoms): 146 s on 16 vCPUs (AMD EPYC).", "RPBE states of a free atom in the DFT code (1 atoms): 42 s on 8 vCPUs (AMD EPYC).", "RPBE single points for the adatom's vibrations in the DFT code, 2 runs (65 atoms): 24 to 26 s each on one H100.", "r²SCAN+rVV10 single point of a clean slab, with the search for lower states, in the DFT code (64 atoms): 299 s on 16 vCPUs (AMD EPYC).", "r²SCAN+rVV10 states of a free atom in the DFT code (1 atoms): 92 s on 8 vCPUs (AMD EPYC).", "r²SCAN+rVV10 points that settle a minimum, and its search for lower states, in the DFT code, 2 runs (65 atoms): 38 to 42 s each on one H100.", "r²SCAN+rVV10 points that settle a saddle, and its search for lower states, in the DFT code (65 atoms): 46 s on one H100."]}